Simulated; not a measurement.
{"material": "amorphous Y₀.₈Al₀.₂O₁.₅ on Si₃Ge", "family": "amorphous insulators on silicon, germanium and other cubic channels", "design": {"channel": "Si3Ge", "host": "Y", "guest": "Al", "share": 0.2, "nitrogen": 0}, "what": "one periodic stack of amorphous Y₀.₈Al₀.₂O₁.₅ and Si₃Ge(001), with two interfaces", "formula": "Al9Y37Ge24O85Si64", "method": "A stack is periodic, with two abrupt interfaces on Si₃Ge(001), and has no native oxide, interlayer, hydrogen or fixed charge. The insulator has just enough extra anions to take the electrons of the faces' cut bonds. The channel is an unstrained, ordered cell of eight atoms, and not a random alloy. The insulator was melted and quenched between the faces by the learned potential PET-MAD, with every mass set to 25 u, under restraints that keep the channel whole, its back bonds free of anions, the anions apart and the film unpolarised. Then r²SCAN relaxed it for up to about eight steps at one k-point, with the channel's inner planes held, and lined up the two sides by the potentials at their atoms. The insulator's edges are medians over 6 cells of the glass alone, which PET-MAD quenched and r²SCAN relaxed. They are from PBE0 with 1/ε∞ of exact exchange, in one snapshot of PET-MAD's zero-point and 300 K vibrations. The channel's edges are HSE06's at r²SCAN's lattice, with the valence edge raised as spin–orbit coupling raises r²SCAN's. The code is our DFT code, but for the channel's lattice and spin–orbit shift and the glass's ε∞, which are VASP's.", "check_against_measurements": {"summary": "This method failed its check, against internal photoemission from one group on 12 channels and photoemission from seven groups on silicon. Between channels, a change in the insulator's conduction edge over the channel's valence edge was 0.68 eV off (root mean square), where 0.5 was allowed and predicting no change gives 0.70. A change of insulator was 0.69 eV off for electrons, against 0.64, and 0.87 for holes, against 0.92. Without silica, both were about twice as far off as predicting no change. Against internal photoemission, the conduction edges of insulators other than silica lay 0.5 eV too low on silicon, on average, and 0.5 eV too high on germanium. Barriers for holes were 0.7 eV too high on average, and Al₂O₃'s and HfO₂'s on silicon 0.9 to 2.3 eV too high. Nine of the alloy channels weren't compared, SiGe among them. The channel's gap, which the barrier for electrons subtracts, is unchecked, as are the density, the permittivity and the bonds.", "properties": {}}, "caveats": ["The potential feels no long-range field, and it sets where the ions near the interface end up, and so the interface's dipole. Melting eight pairs again in r²SCAN moved their mean barriers by up to 0.7 eV, and the standard errors leave that out.", "A stack has a gap if r²SCAN gives it over 0.3 eV at its one k-point. The others are averaged in, and the mean is unsound if they are the majority.", "By our own rule, a cell is partly crystallised if its cations' strongest Bragg peak is over half a perfect crystal's. Glassy ones have 0.15 to 0.4 of it, and some lie between.", "The hybrid's gaps of these glasses can miss those of real films by about 2 eV either way. Silica's is 9.9 eV against a measured 8.9 (Afanas'ev and Stesmans, 2000)."], "against_photoemission": "This very pair wasn't compared. In the check's Y₂O₃ on Si, the insulator's conduction edge over the channel's valence edge is 0.13 eV below the median of 2 series of measurements (whose values span 0.4 eV), and the barrier for holes is 0.14 eV below the median of 2 series of measurements (whose values span 0.8 eV). This design may miss by another amount.", "this_stack": {"electron_barrier_ev": 2.133, "hole_barrier_ev": 3.047, "r2scan_gap_at_one_k_point_ev": 1.003}, "mean_of_all_stacks": {"electron_barrier_ev": 2.164, "hole_barrier_ev": 3.016, "percent_with_a_gap": 90.0}, "partly_crystallised": false, "strongest_bragg_peak_of_the_cations": 0.239, "mean_atom_of_the_channel_faces": {"bonds_to_insulator_anions": 2.062, "bonds_to_insulator_cations": 0.0, "bonds_along_the_face": 0.0, "share_with_under_four_bonds": 0.0}, "largest_force_left_ev_angstrom": 0.13, "quench_ps": 13.8, "structure_from_learned_potential": {"lattice_angstrom": [[10.99, 0.0, 0.0], [0.0, 10.99, 0.0], [0.0, 0.0, 31.534]], "sites_fractional": [["Si", 0.9854, 0.9804, 0.4388], ["Si", 0.2845, 0.2656, 0.4424], ["Si", 0.0292, 0.5383, 0.4354], ["Si", 0.2421, 0.7346, 0.436], ["Si", 0.532, 0.031, 0.4413], ["Si", 0.7307, 0.2422, 0.4421], ["Si", 0.4727, 0.4891, 0.4432], ["Si", 0.781, 0.775, 0.432], ["Ge", 0.1304, 0.3726, 0.3989], ["Si", 0.3876, 0.1314, 0.3955], ["Ge", 0.1276, 0.8767, 0.3937], ["Si", 0.3787, 0.6244, 0.3935], ["Ge", 0.6207, 0.3804, 0.398], ["Si", 0.8773, 0.1325, 0.3982], ["Ge", 0.6266, 0.8816, 0.3945], ["Si", 0.8883, 0.635, 0.39], ["Si", 0.0012, 0.2521, 0.352], ["Ge", 0.2567, 0.0059, 0.3506], ["Si", 0.0071, 0.7562, 0.3465], ["Ge", 0.2506, 0.4991, 0.3496], ["Si", 0.5035, 0.2551, 0.3496], ["Ge", 0.7559, 0.0074, 0.3497], ["Si", 0.5013, 0.7522, 0.3501], ["Ge", 0.7521, 0.5025, 0.3509], ["Si", 0.1236, 0.1264, 0.305], ["Si", 0.3764, 0.3736, 0.305], ["Si", 0.1236, 0.6264, 0.305], ["Si", 0.3764, 0.8736, 0.305], ["Si", 0.6236, 0.1264, 0.305], ["Si", 0.8764, 0.3736, 0.305], ["Si", 0.6236, 0.6264, 0.305], ["Si", 0.8764, 0.8736, 0.305], ["Si", 0.9986, 0.0014, 0.2623], ["Si", 0.2514, 0.2486, 0.2623], ["Si", 0.9986, 0.5014, 0.2623], ["Si", 0.2514, 0.7486, 0.2623], ["Si", 0.4986, 0.0014, 0.2623], ["Si", 0.7514, 0.2486, 0.2623], ["Si", 0.4986, 0.5014, 0.2623], ["Si", 0.7514, 0.7486, 0.2623], ["Ge", 0.1236, 0.3736, 0.2188], ["Si", 0.3764, 0.1264, 0.2188], ["Ge", 0.1236, 0.8736, 0.2188], ["Si", 0.3764, 0.6264, 0.2188], ["Ge", 0.6236, 0.3736, 0.2188], ["Si", 0.8764, 0.1264, 0.2188], ["Ge", 0.6236, 0.8736, 0.2188], ["Si", 0.8764, 0.6264, 0.2188], ["Si", 0.9986, 0.2486, 0.1743], ["Ge", 0.2514, 0.0014, 0.1743], ["Si", 0.9986, 0.7486, 0.1743], ["Ge", 0.2514, 0.5014, 0.1743], ["Si", 0.4986, 0.2486, 0.1743], ["Ge", 0.7514, 0.0014, 0.1743], ["Si", 0.4986, 0.7486, 0.1743], ["Ge", 0.7514, 0.5014, 0.1743], ["Si", 0.1236, 0.1264, 0.1307], ["Si", 0.3764, 0.3736, 0.1307], ["Si", 0.1236, 0.6264, 0.1307], ["Si", 0.3764, 0.8736, 0.1307], ["Si", 0.6236, 0.1264, 0.1307], ["Si", 0.8764, 0.3736, 0.1307], ["Si", 0.6236, 0.6264, 0.1307], ["Si", 0.8764, 0.8736, 0.1307], ["Si", 0.9981, 0.0028, 0.0876], ["Si", 0.2451, 0.25, 0.0884], ["Si", 0.9986, 0.5012, 0.0883], ["Si", 0.2523, 0.751, 0.086], ["Si", 0.5039, 0.9937, 0.0875], ["Si", 0.7568, 0.243, 0.087], ["Si", 0.5054, 0.4954, 0.089], ["Si", 0.7432, 0.7551, 0.0887], ["Ge", 0.1088, 0.3658, 0.0432], ["Si", 0.3729, 0.1172, 0.0488], ["Ge", 0.1145, 0.8719, 0.0412], ["Si", 0.3961, 0.632, 0.0471], ["Ge", 0.6222, 0.3604, 0.0434], ["Si", 0.8941, 0.1367, 0.0419], ["Ge", 0.6198, 0.8677, 0.0387], ["Si", 0.8697, 0.6304, 0.0489], ["Si", 0.0414, 0.2279, 0.9819], ["Ge", 0.2432, 0.0113, 0.9968], ["Si", 0.9567, 0.7681, 0.0018], ["Ge", 0.2691, 0.4932, 0.0116], ["Si", 0.4642, 0.2569, 0.0048], ["Ge", 0.7667, 0.9974, 0.0005], ["Si", 0.5266, 0.7115, 0.9925], ["Ge", 0.7475, 0.505, 0.0045], ["O", 0.9786, 0.3336, 0.5399], ["O", 0.7693, 0.7391, 0.8783], ["Y", 0.5066, 0.1694, 0.5615], ["Y", 0.2252, 0.9108, 0.7187], ["O", 0.5782, 0.3514, 0.5595], ["O", 0.0206, 0.8845, 0.7132], ["O", 0.8403, 0.4013, 0.6159], ["O", 0.1075, 0.1172, 0.5764], ["Y", 0.7661, 0.6055, 0.6986], ["O", 0.674, 0.4191, 0.6966], ["O", 0.2515, 0.9562, 0.9411], ["O", 0.5676, 0.6603, 0.7129], ["Y", 0.362, 0.6189, 0.9029], ["O", 0.6921, 0.295, 0.8879], ["Y", 0.6061, 0.8655, 0.7189], ["O", 0.0567, 0.0069, 0.4827], ["O", 0.2345, 0.503, 0.5424], ["O", 0.3673, 0.3667, 0.9926], ["Y", 0.1256, 0.6728, 0.5328], ["O", 0.9372, 0.2258, 0.8407], ["O", 0.4391, 0.2707, 0.8769], ["O", 0.1462, 0.3126, 0.7194], ["O", 0.296, 0.785, 0.4813], ["O", 0.6361, 0.8749, 0.6517], ["O", 0.2333, 0.1441, 0.8739], ["Y", 0.01, 0.1575, 0.7189], ["O", 0.5347, 0.5229, 0.6242], ["Y", 0.5189, 0.7582, 0.5051], ["O", 0.7345, 0.5149, 0.8369], ["O", 0.7943, 0.6474, 0.6309], ["O", 0.104, 0.3558, 0.6176], ["Y", 0.4621, 0.4883, 0.6894], ["O", 0.1038, 0.5133, 0.8028], ["O", 0.703, 0.0324, 0.9495], ["O", 0.1351, 0.6377, 0.4535], ["O", 0.4533, 0.693, 0.563], ["O", 0.3566, 0.5113, 0.7466], ["O", 0.9352, 0.1591, 0.9558], ["Y", 0.2674, 0.2787, 0.6479], ["Y", 0.0904, 0.8495, 0.9179], ["O", 0.6126, 0.1572, 0.6178], ["Al", 0.7441, 0.3734, 0.744], ["O", 0.6821, 0.7737, 0.5503], ["O", 0.2566, 0.4968, 0.6615], ["Al", 0.2429, 0.4687, 0.8283], ["O", 0.2005, 0.9051, 0.8554], ["Y", 0.1362, 0.7243, 0.819], ["O", 0.2897, 0.3298, 0.8068], ["Y", 0.9679, 0.9557, 0.5486], ["O", 0.9524, 0.7797, 0.8011], ["Y", 0.4154, 0.6866, 0.7694], ["Y", 0.0685, 0.531, 0.9248], ["O", 0.6418, 0.619, 0.9793], ["Y", 0.7257, 0.5649, 0.9047], ["O", 0.1501, 0.6843, 0.8893], ["Al", 0.3434, 0.2097, 0.8382], ["O", 0.7228, 0.7077, 0.4735], ["O", 0.0779, 0.3345, 0.946], ["Y", 0.2245, 0.9827, 0.6096], ["Y", 0.1751, 0.3118, 0.5441], ["O", 0.2521, 0.1986, 0.4873], ["O", 0.8329, 0.0897, 0.5697], ["Y", 0.4336, 0.4897, 0.5589], ["O", 0.2151, 0.7275, 0.7563], ["Y", 0.9218, 0.4198, 0.8126], ["Y", 0.7599, 0.6918, 0.8067], ["Y", 0.0628, 0.0625, 0.8279], ["O", 0.4734, 0.9674, 0.4833], ["Al", 0.8745, 0.5464, 0.5968], ["O", 0.2015, 0.8321, 0.6549], ["O", 0.8172, 0.5175, 0.759], ["Y", 0.9468, 0.2319, 0.6001], ["Y", 0.6532, 0.3515, 0.624], ["O", 0.8737, 0.2781, 0.7532], ["Al", 0.7997, 0.6967, 0.5235], ["O", 0.8725, 0.8843, 0.449], ["O", 0.7811, 0.3207, 0.4811], ["O", 0.9325, 0.9023, 0.6148], ["O", 0.014, 0.7001, 0.9609], ["O", 0.161, 0.8654, 0.5538], ["Y", 0.5768, 0.1361, 0.9055], ["O", 0.498, 0.5592, 0.4876], ["O", 0.8942, 0.1436, 0.6631], ["Y", 0.52, 0.9622, 0.8103], ["O", 0.2338, 0.441, 0.8837], ["O", 0.6498, 0.0168, 0.7617], ["Y", 0.882, 0.2872, 0.9061], ["O", 0.3775, 0.3778, 0.4558], ["O", 0.6541, 0.3114, 0.7848], ["O", 0.9199, 0.0228, 0.7766], ["O", 0.9321, 0.4678, 0.8808], ["O", 0.4632, 0.1907, 0.9591], ["O", 0.4166, 0.2968, 0.6924], ["Y", 0.2631, 0.9839, 0.5063], ["Al", 0.1093, 0.506, 0.6364], ["Y", 0.3113, 0.2148, 0.7445], ["O", 0.971, 0.9631, 0.8826], ["O", 0.2504, 0.5417, 0.9585], ["O", 0.5792, 0.7678, 0.8017], ["O", 0.4177, 0.8835, 0.7464], ["Al", 0.9203, 0.8709, 0.7554], ["O", 0.9661, 0.5104, 0.48], ["Al", 0.2962, 0.9961, 0.8874], ["O", 0.6306, 0.1359, 0.4586], ["Y", 0.7651, 0.1387, 0.7961], ["O", 0.943, 0.7592, 0.5277], ["O", 0.1629, 0.0765, 0.7652], ["Y", 0.7887, 0.9222, 0.8969], ["Y", 0.2832, 0.2953, 0.9277], ["O", 0.5327, 0.53, 0.8924], ["O", 0.2336, 0.0913, 0.6758], ["O", 0.3282, 0.609, 0.8305], ["O", 0.8251, 0.4598, 0.9578], ["Y", 0.5754, 0.3932, 0.8426], ["O", 0.4501, 0.7422, 0.9511], ["O", 0.8737, 0.8758, 0.9781], ["Y", 0.7673, 0.0196, 0.6291], ["O", 0.4097, 0.1247, 0.7989], ["O", 0.6866, 0.0359, 0.853], ["Al", 0.8744, 0.4156, 0.511], ["O", 0.7919, 0.7837, 0.7368], ["Y", 0.1655, 0.5167, 0.7285], ["Y", 0.6033, 0.7172, 0.6099], ["O", 0.4494, 0.996, 0.8785], ["O", 0.3655, 0.0229, 0.5634], ["O", 0.3484, 0.2897, 0.5835], ["O", 0.815, 0.5431, 0.5435], ["O", 0.174, 0.1551, 0.9801], ["O", 0.0328, 0.6005, 0.5977], ["Y", 0.0165, 0.7717, 0.653], ["O", 0.0255, 0.5737, 0.6809]]}, "structure_after_r2scan": {"lattice_angstrom": [[10.99, 0.0, 0.0], [0.0, 10.99, 0.0], [0.0, 0.0, 31.534]], "sites_fractional": [["Si", 0.9843, 0.9782, 0.4366], ["Si", 0.2839, 0.2638, 0.4404], ["Si", 0.0269, 0.5362, 0.4341], ["Si", 0.2392, 0.7333, 0.434], ["Si", 0.5299, 0.0287, 0.4392], ["Si", 0.7299, 0.2393, 0.4395], ["Si", 0.4708, 0.4882, 0.4406], ["Si", 0.7791, 0.7741, 0.4305], ["Ge", 0.128, 0.3705, 0.3986], ["Si", 0.3871, 0.1304, 0.3942], ["Ge", 0.1261, 0.8754, 0.3922], ["Si", 0.3773, 0.6244, 0.3923], ["Ge", 0.62, 0.3798, 0.3969], ["Si", 0.878, 0.1315, 0.3974], ["Ge", 0.6247, 0.8794, 0.3934], ["Si", 0.8864, 0.6333, 0.3894], ["Si", 0.0004, 0.2509, 0.351], ["Ge", 0.2564, 0.0055, 0.3496], ["Si", 0.0051, 0.7541, 0.3458], ["Ge", 0.2492, 0.4978, 0.3491], ["Si", 0.5031, 0.2549, 0.3487], ["Ge", 0.7559, 0.0068, 0.3493], ["Si", 0.5003, 0.7511, 0.3492], ["Ge", 0.7514, 0.5018, 0.35], ["Si", 0.1236, 0.1264, 0.305], ["Si", 0.3764, 0.3736, 0.305], ["Si", 0.1236, 0.6264, 0.305], ["Si", 0.3764, 0.8736, 0.305], ["Si", 0.6236, 0.1264, 0.305], ["Si", 0.8764, 0.3736, 0.305], ["Si", 0.6236, 0.6264, 0.305], ["Si", 0.8764, 0.8736, 0.305], ["Si", 0.9986, 0.0014, 0.2623], ["Si", 0.2514, 0.2486, 0.2623], ["Si", 0.9986, 0.5014, 0.2623], ["Si", 0.2514, 0.7486, 0.2623], ["Si", 0.4986, 0.0014, 0.2623], ["Si", 0.7514, 0.2486, 0.2623], ["Si", 0.4986, 0.5014, 0.2623], ["Si", 0.7514, 0.7486, 0.2623], ["Ge", 0.1236, 0.3736, 0.2188], ["Si", 0.3764, 0.1264, 0.2188], ["Ge", 0.1236, 0.8736, 0.2188], ["Si", 0.3764, 0.6264, 0.2188], ["Ge", 0.6236, 0.3736, 0.2188], ["Si", 0.8764, 0.1264, 0.2188], ["Ge", 0.6236, 0.8736, 0.2188], ["Si", 0.8764, 0.6264, 0.2188], ["Si", 0.9986, 0.2486, 0.1743], ["Ge", 0.2514, 0.0014, 0.1743], ["Si", 0.9986, 0.7486, 0.1743], ["Ge", 0.2514, 0.5014, 0.1743], ["Si", 0.4986, 0.2486, 0.1743], ["Ge", 0.7514, 0.0014, 0.1743], ["Si", 0.4986, 0.7486, 0.1743], ["Ge", 0.7514, 0.5014, 0.1743], ["Si", 0.1236, 0.1264, 0.1307], ["Si", 0.3764, 0.3736, 0.1307], ["Si", 0.1236, 0.6264, 0.1307], ["Si", 0.3764, 0.8736, 0.1307], ["Si", 0.6236, 0.1264, 0.1307], ["Si", 0.8764, 0.3736, 0.1307], ["Si", 0.6236, 0.6264, 0.1307], ["Si", 0.8764, 0.8736, 0.1307], ["Si", 0.998, 0.0023, 0.0871], ["Si", 0.2427, 0.2506, 0.0877], ["Si", 0.9989, 0.5007, 0.0879], ["Si", 0.2524, 0.7508, 0.0857], ["Si", 0.5031, 0.9932, 0.0869], ["Si", 0.7568, 0.2437, 0.0861], ["Si", 0.5045, 0.4955, 0.0885], ["Si", 0.7415, 0.7554, 0.0881], ["Ge", 0.1073, 0.3673, 0.0411], ["Si", 0.3709, 0.1165, 0.0484], ["Ge", 0.1139, 0.8707, 0.0402], ["Si", 0.3937, 0.6307, 0.0459], ["Ge", 0.6212, 0.361, 0.042], ["Si", 0.8937, 0.1347, 0.0402], ["Ge", 0.6183, 0.8683, 0.0369], ["Si", 0.868, 0.6293, 0.0487], ["Si", 0.0327, 0.2227, 0.9821], ["Ge", 0.238, 0.0124, 0.996], ["Si", 0.9554, 0.766, 0.0013], ["Ge", 0.2676, 0.4924, 0.0105], ["Si", 0.4609, 0.2553, 0.0041], ["Ge", 0.7672, 0.9966, 0.9988], ["Si", 0.5224, 0.7101, 0.9917], ["Ge", 0.7444, 0.5076, 0.0034], ["O", 0.9738, 0.3271, 0.5376], ["O", 0.7597, 0.734, 0.8762], ["Y", 0.4979, 0.1645, 0.5603], ["Y", 0.2137, 0.9065, 0.7174], ["O", 0.571, 0.3458, 0.5574], ["O", 0.0079, 0.8827, 0.7109], ["O", 0.8326, 0.3947, 0.6131], ["O", 0.102, 0.1109, 0.5741], ["Y", 0.7519, 0.6016, 0.6975], ["O", 0.6626, 0.4137, 0.6947], ["O", 0.243, 0.9556, 0.94], ["O", 0.5553, 0.6567, 0.7095], ["Y", 0.353, 0.6154, 0.9018], ["O", 0.6856, 0.2863, 0.8848], ["Y", 0.594, 0.8623, 0.7173], ["O", 0.0548, 0.0039, 0.4808], ["O", 0.2298, 0.498, 0.5398], ["O", 0.3643, 0.3649, 0.9921], ["Y", 0.1196, 0.6674, 0.5314], ["O", 0.9276, 0.2198, 0.8387], ["O", 0.4299, 0.267, 0.8757], ["O", 0.1369, 0.3048, 0.7166], ["O", 0.2943, 0.7853, 0.4787], ["O", 0.6284, 0.8701, 0.65], ["O", 0.2221, 0.1412, 0.8721], ["Y", 0.9977, 0.1497, 0.7177], ["O", 0.5268, 0.517, 0.6216], ["Y", 0.5161, 0.7561, 0.5033], ["O", 0.7246, 0.5109, 0.8352], ["O", 0.7866, 0.641, 0.6297], ["O", 0.0976, 0.3506, 0.6149], ["Y", 0.4499, 0.4832, 0.6867], ["O", 0.0922, 0.5076, 0.8007], ["O", 0.6998, 0.0315, 0.948], ["O", 0.1333, 0.6352, 0.4514], ["O", 0.4485, 0.6888, 0.5606], ["O", 0.346, 0.5082, 0.744], ["O", 0.9334, 0.1508, 0.9528], ["Y", 0.2572, 0.2708, 0.6467], ["Y", 0.0818, 0.8469, 0.9178], ["O", 0.6085, 0.1516, 0.6152], ["Al", 0.7331, 0.3669, 0.7421], ["O", 0.678, 0.7696, 0.5495], ["O", 0.2485, 0.4906, 0.6595], ["Al", 0.2308, 0.4643, 0.827], ["O", 0.1909, 0.9017, 0.8541], ["Y", 0.1255, 0.7193, 0.8183], ["O", 0.2806, 0.3267, 0.8051], ["Y", 0.9636, 0.9504, 0.5463], ["O", 0.943, 0.7731, 0.7985], ["Y", 0.4021, 0.6826, 0.7676], ["Y", 0.0583, 0.526, 0.924], ["O", 0.6386, 0.6196, 0.9773], ["Y", 0.716, 0.5608, 0.9034], ["O", 0.1397, 0.6807, 0.8884], ["Al", 0.3331, 0.2071, 0.8374], ["O", 0.7196, 0.7078, 0.472], ["O", 0.0673, 0.3308, 0.9453], ["Y", 0.2165, 0.9748, 0.6081], ["Y", 0.1703, 0.3068, 0.5429], ["O", 0.2522, 0.1965, 0.4855], ["O", 0.8284, 0.0827, 0.5674], ["Y", 0.4284, 0.4858, 0.5567], ["O", 0.203, 0.7242, 0.755], ["Y", 0.9091, 0.4145, 0.8116], ["Y", 0.7486, 0.6886, 0.8058], ["Y", 0.0528, 0.0565, 0.8268], ["O", 0.4712, 0.9669, 0.4817], ["Al", 0.8676, 0.541, 0.5956], ["O", 0.192, 0.8245, 0.6536], ["O", 0.8051, 0.511, 0.7571], ["Y", 0.9404, 0.2262, 0.5978], ["Y", 0.6456, 0.346, 0.6223], ["O", 0.8614, 0.2703, 0.7508], ["Al", 0.7949, 0.6933, 0.5222], ["O", 0.8703, 0.8838, 0.4471], ["O", 0.779, 0.3186, 0.4786], ["O", 0.9274, 0.8938, 0.6122], ["O", 0.0099, 0.6956, 0.9602], ["O", 0.1562, 0.8603, 0.5516], ["Y", 0.5676, 0.1305, 0.9043], ["O", 0.4971, 0.5576, 0.4853], ["O", 0.8875, 0.1361, 0.6602], ["Y", 0.5081, 0.9575, 0.8093], ["O", 0.2214, 0.4367, 0.8819], ["O", 0.639, 0.0114, 0.761], ["Y", 0.8757, 0.2804, 0.905], ["O", 0.3759, 0.3769, 0.4532], ["O", 0.6446, 0.3066, 0.7835], ["O", 0.9086, 0.0172, 0.7749], ["O", 0.9233, 0.4612, 0.879], ["O", 0.4596, 0.1913, 0.9578], ["O", 0.4059, 0.2909, 0.6909], ["Y", 0.2588, 0.9806, 0.505], ["Al", 0.1027, 0.5003, 0.6346], ["Y", 0.3011, 0.2093, 0.7435], ["O", 0.9611, 0.9537, 0.8799], ["O", 0.2458, 0.5292, 0.9557], ["O", 0.5675, 0.763, 0.7988], ["O", 0.4058, 0.8803, 0.7444], ["Al", 0.9093, 0.8656, 0.7537], ["O", 0.9643, 0.5075, 0.4788], ["Al", 0.2852, 0.9943, 0.8862], ["O", 0.6307, 0.1323, 0.4552], ["Y", 0.7546, 0.1331, 0.7957], ["O", 0.9388, 0.7549, 0.5249], ["O", 0.1522, 0.0703, 0.7628], ["Y", 0.7799, 0.9161, 0.8963], ["Y", 0.276, 0.2973, 0.9279], ["O", 0.5227, 0.5257, 0.8903], ["O", 0.2258, 0.083, 0.6733], ["O", 0.3155, 0.605, 0.8286], ["O", 0.8183, 0.4594, 0.9559], ["Y", 0.5667, 0.3875, 0.8416], ["O", 0.445, 0.7365, 0.9498], ["O", 0.8719, 0.8724, 0.9761], ["Y", 0.7616, 0.0121, 0.6265], ["O", 0.3987, 0.1209, 0.7979], ["O", 0.6764, 0.0271, 0.8517], ["Al", 0.8709, 0.4125, 0.5094], ["O", 0.7802, 0.7798, 0.7349], ["Y", 0.1542, 0.5088, 0.7272], ["Y", 0.5952, 0.7121, 0.6086], ["O", 0.4381, 0.994, 0.8768], ["O", 0.3585, 0.018, 0.5625], ["O", 0.342, 0.2847, 0.5826], ["O", 0.8109, 0.5396, 0.5419], ["O", 0.1696, 0.155, 0.9788], ["O", 0.0259, 0.5945, 0.5958], ["Y", 0.0065, 0.7652, 0.6523], ["O", 0.0184, 0.5662, 0.6787]]}, "definitions": "The barrier for holes is the channel's valence edge less the insulator's, and that for electrons is the insulator's conduction edge less the channel's. By our own rule, the glass's valence edge passes over one filled level for every 20 anions, which in oxides usually puts it 0.2 to 0.7 eV under the highest, and with nitrogen can put it further. Its conduction edge passes over up to as many empty levels that are spread over fewer than ten atoms.", "run_times": ["r²SCAN and HSE06 on the channel's crystal in our DFT code (8 atoms): 120 s on 16 vCPUs (Intel Xeon).", "melt, quench and vibrations of the glass with PET-MAD, 6 runs (100 atoms): 1,628 to 1,835 s each on 4 vCPUs (AMD EPYC, Intel Xeon).", "r²SCAN relaxation of the glass in our DFT code, 6 runs (100 atoms): 88 to 340 s each on 16 vCPUs (AMD EPYC, Intel Xeon).", "levels of the glass in our DFT code, once with HSE06 and twice with dielectric-dependent PBE0, 6 runs (100 atoms): 212 to 380 s each on 16 vCPUs (AMD EPYC, Intel Xeon).", "melt and quench of the insulator on the channel with PET-MAD, 10 runs (219 atoms): 680 to 1,261 s each on 16 vCPUs (AMD EPYC, Intel Xeon).", "r²SCAN relaxation of the stack in our DFT code, 10 runs (219 atoms): 130 to 404 s each on 16 vCPUs (AMD EPYC, Intel Xeon)."]}